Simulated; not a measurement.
{"formula": "LaRh2Ge2", "space_group": "I4/mmm", "property": "relaxed structure and formation energy", "method": {"name": "r²SCAN", "program": "dft", "known_error": "On alloys and other crystals with few anions or none in our tests, it missed measured formation enthalpies by 0.05 eV per atom and volumes by 1.5% on average."}, "notes": ["A learned potential took the relaxation's first steps, and DFT finished it. No distortion of lower symmetry was looked for, except any that an order of spins or orbitals brings, so the crystal may be unstable against one.", "The hull is built from a list of measured and predicted phases of these elements, in the same method. Most of those were relaxed by a learned potential and then loosely by DFT, which in a few left the potential's cell as it was.", "In our tests the cohesive energies of 22 transition metals missed by 0.4 eV per atom on average, and a compound carries its elements' errors in proportion.", "The states at the Fermi level are averaged over about 0.1 eV.", "The formation energy is relative to double hcp La, fcc Rh and diamond Ge."], "caution": "Some of these results are doubtful; see the notes after them.", "structure": {"cell": {"a": 4.187, "c": 10.662}, "sites": [["La", "2a", 0, 0, 0], ["Rh", "4d", 0, 0.5, 0.25], ["Ge", "4e", 0, 0, 0.3715]], "relaxed_in": "r²SCAN", "before_relaxation": {"source": "a calculated one from the Materials Project", "space_group": "I4/mmm", "cell": {"a": 4.194, "c": 10.607}, "sites": [["La", "2a", 0, 0, 0], ["Rh", "4d", 0, 0.5, 0.25], ["Ge", "4e", 0, 0, 0.3721]]}}, "values": {"formation_energy_eV_per_atom": -0.967, "energy_above_hull_meV_per_atom": 0, "cohesive_energy_eV_per_atom": 5.48, "band_gap_eV": 0.0, "states_at_fermi_level_per_eV_per_atom": 0.48, "unenhanced_sommerfeld_coefficient_mJ_per_K2_per_mol_of_atoms": 1.14, "density_g_per_cm3": 8.71, "volume_Å3_per_atom": 18.69, "magnetic_order": "none", "dimensions_of_bonding": 3, "is_polar": false, "nearest_neighbours_Å": {"Rh–Ge": 2.46, "La–Ge": 3.26}, "neighbours": {"La": "8 Ge at 3.26 Å and 8 Rh at 3.39 Å", "Rh": "4 Ge at 2.46 Å, 4 Rh at 2.96 Å and 4 La at 3.39 Å", "Ge": "4 Rh at 2.46 Å, 1 Ge at 2.74 Å and 4 La at 3.26 Å"}, "lowest_mixture_of_other_formulas": [{"formula": "LaRh3Ge2", "space_group": "Imma", "share_of_atoms": 0.436, "formation_energy_eV_per_atom": -0.911, "structure_is_by_analogy": true}, {"formula": "La2Rh3Ge5", "space_group": "Ibam", "share_of_atoms": 0.364, "formation_energy_eV_per_atom": -0.888, "structure_is_from": "the Materials Project"}, {"formula": "La3Rh4Ge4", "space_group": "Immm", "share_of_atoms": 0.2, "formation_energy_eV_per_atom": -0.993, "structure_is_from": "the Materials Project"}], "energy_above_that_mixture_meV_per_atom": -48}, "notes_on_the_results": {"notes": ["Learned potentials relaxed some other structures of this formula and put them higher, and DFT didn't calculate them, so one may still be lower. The nearest is in space group P4/nmm, and is estimated to lie about 25 meV per atom higher.", "The relaxed crystal is itself among the listed phases, one from the Materials Project, and the Materials Project or the COD lists a sample in its space group.", "No lower state came from starting with parallel or opposed spins."]}, "run_times": {"relaxation_and_ground_state": ["r²SCAN single point, 12 runs: from 5 s (5 atoms, 400 k-points, light settings) to 44 s (10 atoms, 200 k-points, spin-polarised, light settings) on 4 vCPUs, summing to 4.5 min.", "r²SCAN relaxation (5 atoms, 400 k-points, 5 steps): 20 s on 4 vCPUs (Intel Xeon).", "r²SCAN single point with band energies (5 atoms, 512 k-points, bands at 210 k-points): 17 s on 4 vCPUs (Intel Xeon).", "Together these used 21 vCPU-minutes."]}}